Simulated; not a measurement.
{"material": "amorphous Ti₃₀Al₂₉Hf₂₅Sr₁₆ oxide", "family": "amorphous high-κ oxides", "design": {"base": "Al", "second": "Hf", "second_percent": 25, "third": "Ti", "third_percent": 30, "fourth": "Sr", "fourth_percent": 16, "nitrogen": 0}, "nominal_atomic_percent": {"Al": 10.76, "Hf": 9.28, "O": 62.89, "Sr": 5.94, "Ti": 11.13}, "method": "One cell of this glass, which learned potentials quenched from the melt and DFT then relaxed. One cell's values scatter about the glass's. Springs kept the hot anions from pairing. So fast a quench leaves more disorder than a real glass has, and the composition may really crystallise or unmix. VASP then calculated the cells in r²SCAN+rVV10 at one k-point, without spin. A cell counts as relaxed if no force is over 0.15 eV/Å. A learned potential proposes how the ions follow a strain or a field, and directions in which it slides are pinned. That can leave one cell's modulus a fifth too high. The moduli are Voigt's averages, an upper bound. Neighbours are counted within 1.32 times the cation's usual distance to its three nearest anions, and their means are over the cations. The mean bond length averages each kind of bond's median. The formation energy is from the elements' crystals and molecules, whose runs had their own cutoff and k-meshes, with no correction. The electrons' responses are plain r²SCAN's. The spectrum is of independent electrons on a finer mesh, with the empty bands raised by HSE06's shift. Tauc's line is fitted where α is 30,000 to 200,000 per cm, and no gap is given where it ends well below the cells' lowest transitions. The index is at 633 nm, from ε∞ in a finite field, with that spectrum's dispersion.", "check_against_measurements": {"summary": "Against measurements on dense films and bulk glasses of oxides and oxynitrides, this method's mean error, and its root-mean-square error in a change, were: density 1% low and 5% (45 cases); Young's modulus 18% low and 21% (29 cases); index 1% high and 3% (34 cases); dielectric constant κ 3% low and 37% (76 cases); Tauc gap 13% low and 23% (31 cases, and 1 with no value). Over amorphous materials of all sorts, they were 1% high and 2% for 50 bond lengths, and 1% high and 13% for 53 coordination numbers. No formation energy or thermal conductivity was compared.", "properties": {"density": {"bar": "met", "least_change_taken_as_resolved": "12%"}, "Young's modulus": {"bar": "missed, with an error in a change of 21% (23% among films), against a bar of 11% and 64% for predicting no change", "least_change_taken_as_resolved": "26%"}, "refractive index": {"bar": "missed, with an error in a change of 4.1% among films, against a bar of 3.5% and 19% for predicting no change", "least_change_taken_as_resolved": "7%"}, "dielectric constant κ": {"bar": "missed, with an error in a change of 37% (45% among films), against a bar of 15% and 90% for predicting no change", "least_change_taken_as_resolved": "57%"}, "Tauc gap": {"bar": "missed, with an error in a change of 23%, against a bar of 9% and 39% for predicting no change", "least_change_taken_as_resolved": "26%"}, "mean bond length": {"bar": "missed, with an error in a change of 2.7% among films, against a bar of 2% and 22% for predicting no change", "least_change_taken_as_resolved": "4%"}, "mean coordination number": {"bar": "missed, with an error in a change of 13% (15% among films), against a bar of 10% and 69% for predicting no change", "least_change_taken_as_resolved": "17%"}}}, "atoms_in_the_cell": {"Al": 12, "Hf": 9, "O": 64, "Sr": 6, "Ti": 11}, "density_g_per_cm3": 5.33, "youngs_modulus_gpa": 131.77, "mean_coordination": 5.789, "mean_bond_length_angstrom": 2.077, "formation_energy_ev_per_atom": -3.422, "static_dielectric_constant": 16.677, "refractive_index": 2.005, "tauc_gap_ev": 4.304, "bulk_modulus_gpa": 105.454, "shear_modulus_gpa": 51.005, "electronic_dielectric_constant": 3.878, "hse06_gap_between_levels_at_gamma_ev": 4.2, "failures": [], "structure_from_the_learned_potential": {"cubic_cell_side_angstrom": 10.785, "positions_angstrom": {"Al": [[7.621, 10.571, 2.483], [8.851, 2.394, 1.398], [1.075, 3.845, 9.713], [7.673, 6.741, 8.799], [5.613, 8.705, 7.036], [3.048, 2.042, 4.881], [7.708, 6.417, 6.144], [4.709, 4.855, 1.686], [6.741, 9.768, 10.043], [0.081, 7.611, 6.147], [7.891, 1.398, 9.147], [9.757, 10.004, 7.968]], "Hf": [[7.19, 5.845, 3.024], [2.46, 9.874, 6.991], [3.007, 6.601, 8.124], [2.168, 6.378, 0.787], [5.043, 0.742, 8.175], [0.613, 1.884, 6.82], [9.532, 5.353, 0.399], [4.13, 9.371, 1.985], [0.245, 7.577, 9.196]], "O": [[2.015, 3.209, 5.854], [8.626, 6.473, 1.705], [6.293, 0.816, 10.013], [4.297, 2.54, 6.272], [10.131, 1.613, 5.203], [9.109, 7.404, 5.456], [1.708, 5.543, 9.654], [6.62, 5.753, 4.996], [2.933, 5.339, 6.408], [3.852, 9.476, 4.021], [0.796, 6.526, 4.801], [1.255, 8.874, 5.656], [9.452, 1.818, 7.901], [9.153, 1.451, 10.67], [0.883, 6.4, 7.341], [5.568, 6.454, 1.622], [6.879, 7.453, 7.325], [10.041, 8.303, 7.602], [8.324, 3.929, 0.838], [4.517, 1.441, 4.041], [5.307, 9.03, 0.365], [8.276, 3.129, 6.009], [7.905, 9.828, 0.875], [8.272, 5.443, 7.502], [5.905, 10.248, 2.765], [10.699, 10.335, 1.433], [6.329, 9.145, 5.462], [2.048, 8.375, 8.572], [5.019, 3.877, 0.268], [0.492, 5.134, 1.427], [8.883, 10.195, 6.354], [7.014, 0.818, 4.842], [6.448, 5.74, 9.683], [8.491, 4.389, 3.673], [0.597, 0.042, 7.638], [8.359, 10.383, 9.105], [9.265, 6.596, 9.607], [3.834, 6.842, 10.185], [4.532, 2.65, 8.768], [10.272, 2.529, 2.523], [2.191, 2.341, 3.268], [0.514, 4.223, 4.075], [0.5, 7.446, 0.44], [8.924, 9.957, 3.561], [2.994, 4.934, 1.989], [7.12, 8.006, 9.932], [4.421, 4.989, 8.259], [2.063, 0.759, 5.689], [1.399, 2.901, 0.411], [7.42, 3.233, 8.961], [7.631, 1.502, 2.224], [10.596, 9.552, 9.682], [5.775, 4.237, 2.857], [3.975, 7.948, 6.906], [1.772, 2.943, 8.352], [2.81, 7.814, 2.051], [5.705, 9.62, 8.524], [10.491, 3.971, 6.507], [6.949, 1.204, 7.476], [4.475, 10.498, 6.412], [3.291, 0.138, 1.341], [3.151, 0.22, 8.551], [7.488, 7.81, 3.558], [10.138, 4.078, 9.364]], "Sr": [[1.706, 0.459, 10.383], [10.221, 7.865, 2.656], [6.182, 3.268, 4.923], [5.26, 1.738, 1.535], [0.611, 0.271, 3.633], [3.168, 7.253, 4.561]], "Ti": [[5.216, 10.617, 4.599], [5.59, 7.228, 10.717], [1.171, 3.427, 2.234], [8.214, 1.148, 6.126], [1.124, 5.004, 5.803], [3.402, 3.566, 7.421], [8.07, 8.941, 4.86], [8.966, 3.745, 7.864], [9.718, 3.406, 4.492], [5.694, 4.037, 9.407], [9.49, 10.4, 0.138]]}}, "structure_relaxed_by_dft": {"cubic_cell_side_angstrom": 10.767, "positions_angstrom": {"Al": [[7.6, 10.559, 2.462], [8.831, 2.414, 1.385], [1.066, 3.829, 9.71], [7.662, 6.749, 8.761], [5.593, 8.715, 7.009], [3.036, 2.001, 4.897], [7.704, 6.403, 6.109], [4.728, 4.86, 1.706], [6.71, 9.778, 10.004], [0.079, 7.586, 6.121], [7.875, 1.417, 9.112], [9.721, 9.958, 7.941]], "Hf": [[7.191, 5.825, 3.017], [2.449, 9.83, 6.984], [3.014, 6.578, 8.107], [2.182, 6.338, 0.773], [5.01, 0.786, 8.123], [0.607, 1.862, 6.818], [9.53, 5.394, 0.435], [4.104, 9.359, 1.966], [0.233, 7.544, 9.158]], "O": [[2.039, 3.187, 5.867], [8.667, 6.523, 1.772], [6.273, 0.849, 9.972], [4.293, 2.415, 6.371], [10.113, 1.606, 5.198], [9.113, 7.362, 5.393], [1.733, 5.504, 9.622], [6.602, 5.707, 4.99], [2.952, 5.31, 6.4], [3.836, 9.451, 3.999], [0.845, 6.52, 4.787], [1.221, 8.873, 5.634], [9.434, 1.838, 7.885], [9.132, 1.47, 10.637], [0.889, 6.388, 7.319], [5.582, 6.449, 1.618], [6.877, 7.463, 7.275], [9.985, 8.255, 7.571], [8.297, 3.976, 0.879], [4.516, 1.464, 4.061], [5.286, 9.024, 0.344], [8.278, 3.144, 5.993], [7.855, 9.841, 0.844], [8.283, 5.461, 7.482], [5.882, 10.23, 2.748], [10.67, 10.318, 1.418], [6.317, 9.186, 5.457], [2.043, 8.35, 8.556], [5.031, 3.892, 0.289], [0.512, 5.121, 1.458], [8.868, 10.177, 6.325], [7.018, 0.83, 4.801], [6.436, 5.75, 9.649], [8.523, 4.418, 3.68], [0.569, 0.025, 7.64], [8.334, 10.388, 9.065], [9.226, 6.598, 9.611], [3.828, 6.83, 10.156], [4.486, 2.657, 8.83], [10.252, 2.527, 2.513], [2.175, 2.304, 3.287], [0.537, 4.2, 4.083], [0.493, 7.374, 0.418], [8.898, 9.902, 3.519], [3.018, 4.94, 2.018], [7.099, 8.018, 9.885], [4.424, 4.967, 8.247], [2.037, 0.736, 5.69], [1.4, 2.893, 0.421], [7.418, 3.251, 8.934], [7.618, 1.508, 2.204], [10.547, 9.499, 9.659], [5.783, 4.215, 2.873], [3.969, 7.921, 6.879], [1.743, 2.912, 8.356], [2.768, 7.807, 2.036], [5.676, 9.639, 8.488], [10.495, 3.959, 6.516], [6.93, 1.238, 7.433], [4.445, 10.451, 6.384], [3.267, 0.154, 1.336], [3.124, 0.239, 8.509], [7.352, 7.786, 3.608], [10.12, 4.095, 9.374]], "Sr": [[1.685, 0.467, 10.353], [10.385, 7.804, 2.701], [6.139, 3.269, 4.971], [5.237, 1.754, 1.536], [0.6, 0.255, 3.637], [3.238, 7.187, 4.529]], "Ti": [[5.201, 10.591, 4.586], [5.587, 7.23, 10.682], [1.174, 3.406, 2.247], [8.203, 1.149, 6.093], [1.143, 4.981, 5.789], [3.385, 3.532, 7.455], [8.051, 8.912, 4.828], [8.975, 3.765, 7.861], [9.706, 3.403, 4.505], [5.692, 4.036, 9.404], [9.458, 10.379, 0.126]]}}, "run_times": ["melt and quench on the learned potential PET-MAD-S 1.6 (with VASP's single points, to correct its pressure), 6 runs (97 to 102 atoms): 5,466 to 10,086 s each on 4 vCPUs (AMD EPYC).", "r²SCAN+rVV10 relaxation in VASP, 6 runs (97 to 102 atoms): 583 to 1,266 s each on 16 vCPUs (AMD EPYC, Intel Xeon).", "r²SCAN response to a field in VASP, 4 runs (97 to 102 atoms): 1,884 to 3,093 s each on 16 vCPUs (AMD EPYC).", "r²SCAN+rVV10 force constants in VASP, 4 runs (97 to 102 atoms): 582 to 1,030 s each on 16 vCPUs (AMD EPYC, Intel Xeon).", "r²SCAN+rVV10 elastic constants in VASP, 5 runs (97 to 102 atoms): 873 to 1,370 s each on 16 vCPUs (AMD EPYC, Intel Xeon).", "HSE06 levels in VASP, 4 runs (97 to 102 atoms): 188 to 259 s each on 16 vCPUs (AMD EPYC, Intel Xeon).", "r²SCAN optical spectrum in VASP, 4 runs (97 to 102 atoms): 621 to 990 s each on 16 vCPUs (AMD EPYC, Intel Xeon).", "r²SCAN+rVV10 elastic constants in VASP, with no result: 1,603 s on 16 vCPUs (AMD EPYC)."]}